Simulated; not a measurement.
{"formula": "ErSeI", "space_group": "Pmmn", "property": "Bader charges", "method": {"name": "r²SCAN+rVV10, with Bader's analysis of the density", "program": "our DFT code", "known_error": "In our tests on ten compounds of lanthanides with 4f in the core, our DFT code's charge on the lanthanide was 0.03 to 0.08 e higher than VASP's, and no other element's differed by more."}, "notes": ["A Bader charge is not an oxidation state: in a salt it's usually smaller, and in an alloy it also counts how the atoms share the space.", "Our own script averages the atoms' charges, and gives any maximum of the density on a bond between two like atoms of a non-metal or metalloid to those atoms.", "The values leave out spin–orbit coupling.", "The remaining notes are on the crystal's structure and ground state.", "Er is calculated as trivalent, with its 4f electrons held in the core, so their moment and levels are left out. Its PAW file is pslibrary's, regenerated with an added f projector that was set by agreement with VASP.", "The gap in r²SCAN+rVV10 is usually too narrow, but the 4f levels that are left out, above all Pr's and Tb's, can really lie inside a wide gap, and make the real one narrower still.", "With spin–orbit coupling a gap in r²SCAN+rVV10 is usually too narrow, so it needn't be nearer the real one than the gap without.", "The ground state's values with spin–orbit coupling are our DFT code's without it, plus the changes that VASP finds in r²SCAN, since our DFT code can't add it with our PAW files that hold 4f electrons in the core."], "caution": "The crystal's structure or ground state is in some doubt; see the notes after the results.", "values": {"mean_charges_e": {"Er": 1.9, "Se": -1.27, "I": -0.64}, "mean_basin_volumes_Å3": {"Er": 15.7, "Se": 36.0, "I": 50.3}}, "structure": {"origin_choice": 2, "cell": {"a": 4.162, "b": 5.569, "c": 8.831}, "sites": [["Er", "2a", 0.25, 0.25, 0.1246], ["Se", "2b", 0.25, 0.75, 0.0919], ["I", "2b", 0.25, 0.75, 0.6314]], "relaxed_in": "r²SCAN+rVV10", "starting_structure": "a calculated one from the Materials Project"}, "ground_state": {"method": "r²SCAN+rVV10", "program": "our DFT code", "energy_above_hull_meV_per_atom": 0, "magnetic_order_without_4f_moments": "none"}, "notes_on_the_results": {"notes": ["The remaining notes are on the crystal's structure and ground state.", "The ground state's band edges weren't searched for again with spin–orbit coupling, so its gap with that may be too wide."]}, "run_times": {"this_property": ["Our DFT code, r²SCAN+rVV10 single point with Bader charges (6 atoms, 180 k-points): 24 s on 4 vCPUs (AMD EPYC)."]}}